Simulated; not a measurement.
{"formula": "CuSbSe2", "space_group": "Pnma", "property": "point defect", "of": {"defect": "interstitial Cu"}, "method": {"name": "r²SCAN+rVV10 supercell at one k-point, searched from several starting structures in PBEsol, corrected for its size, and set against HSE06's band edges", "program": "VASP 6.6.1, with our DFT code for the band edges and the permittivity, and pydefect 0.10.1 for the correction", "known_error": "This sort of defect wasn't checked systematically, but donors' levels deeper than 0.1 eV were 0.4 eV from measured ones on average, and anion vacancies' 0.6 eV; formation energies were 0.5 eV off for Schottky and Frenkel pairs, nearly all in halides, and a like calculation of neutral oxygen vacancies was 0.8 eV off."}, "notes": ["Charges from +3 to −1 were calculated, in a supercell of 64 atoms whose images lie 10.2 Å apart. There, at one mean-value k-point, away from Γ, VASP relaxed ten defect structures with PBEsol, and then, with r²SCAN+rVV10, the best at each charge that the defect held. A relaxation stops, often at its first step in the second functional, once it is predicted to gain under 4 meV more in the first or 8 meV in the second, and that gain is counted. One that runs out of steps may have up to 50 meV left. The size correction (after Kumagai and Oba) uses a static permittivity of 16 to 55 by axis.", "Where Cu has a partly filled d or f shell, its levels are less sure, since r²SCAN misplaces such a shell.", "The remaining notes are on the crystal's structure and ground state.", "r²SCAN+rVV10 puts Cu's and Ag's filled d levels too high, so such a compound's gap is typically 0.6 to 1.1 eV too narrow, and can close."], "caution": "Some of these results are doubtful; see the notes after them.", "values": {"host_band_gap_eV": 1.21, "stable_charges": [1, -1], "further_charges_may_be_stable": true, "transition_levels": [{"charges": "+1/-1", "above_valence_band_eV": 1.12, "below_conduction_band_eV": 0.09}], "formation_energy_with_fermi_level_at_valence_band_top_eV": {"+1": 0.19, "-1": 2.42}, "formation_energy_with_fermi_level_in_mid_gap_eV": 0.79, "growth_for_these_energies": {"favours_the_defect": "most", "chemical_potentials_from_elements_at_0_K_eV": {"Cu": 0.0}, "in_equilibrium_with": ["elemental Cu"]}, "opposite_growth": {"chemical_potentials_from_elements_at_0_K_eV": {"Cu": -0.14}, "in_equilibrium_with": ["solid Cu₃Se₂ from the Materials Project", "solid Sb₂Se₃ from the Materials Project"], "adds_to_formation_energy_eV": 0.14}}, "structure": {"cell": {"a": 6.347, "b": 3.969, "c": 14.923}, "sites": [["Cu", "4c", 0.2462, 0.25, 0.1716], ["Sb", "4c", 0.2749, 0.25, 0.9404], ["Se", "4c", 0.1213, 0.25, 0.3236], ["Se", "4c", 0.3756, 0.25, 0.5972]], "relaxed_in": "r²SCAN+rVV10", "starting_structure": "a calculated one from the Materials Project"}, "ground_state": {"method": "r²SCAN+rVV10", "program": "our DFT code", "energy_above_hull_meV_per_atom": 0, "magnetic_order": "none"}, "notes_on_the_results": {"notes": ["Aligned by the mean electrostatic potential, HSE06's valence-band top lies 0.41 eV below r²SCAN+rVV10's, and its conduction-band bottom 0.09 eV above r²SCAN+rVV10's, whose gap is 0.70 eV with the supercell's settings. These values leave out spin–orbit coupling, which narrows the ground state's gap by 0.04 eV. Unless it is said below, a deep level stays put while those edges move, so its depth changes by that edge's shift.", "The level (+1/−1) takes more than one electron at once, but there the charge 0 lies 0.08 eV higher by a hydrogen-like estimate, so near that a negative U isn't shown.", "At a charge of +1, it has 3 Se at 2.37 to 2.41 Å, 2 Cu at 2.52 Å and 1 Sb at 2.82 Å. At a charge of −1, it has 2 Se at 2.33 to 2.59 Å and 3 Sb at 2.50 to 2.55 Å.", "The level (+1/−1) lies so near the conduction-band bottom that the charge −1 may not be stable. Only its likeliest places were calculated, so a lower one may have been missed. Only the nearest neighbours are listed, so longer bonds may be left out."]}, "run_times": {"this_property": ["Our DFT code, r²SCAN single point, 2 runs (16 atoms): 11 s (24 k-points) and 31 s (112 k-points) on 4 vCPUs (AMD EPYC).", "Our DFT code, r²SCAN single point with band energies, 3 runs (16 atoms, 72 k-points): from 9 s (bands at 32 k-points) to 17 s (bands at 95 k-points) on 16 vCPUs (AMD EPYC), summing to 36 s.", "Our DFT code, r²SCAN single point with band energies, 2 runs (16 atoms): 22 s (72 k-points, bands at 6 k-points) and 24 s (64 k-points, bands at 4 k-points) on 4 vCPUs (AMD EPYC).", "Our DFT code, HSE06 single point with band energies (16 atoms, 64 k-points, bands at 3 k-points): 3.3 min on 32 vCPUs (AMD EPYC).", "Our DFT code, HSE06 single point (16 atoms, 64 k-points): 2.2 min on 32 vCPUs (AMD EPYC).", "Our DFT code, r²SCAN DFPT Γ-point phonons, permittivity and Born charges with their ground state (16 atoms, 72 k-points, 200-point k-mesh for the density and further k-points of its own for the field's response): 6.0 min on 16 vCPUs (AMD EPYC).", "pydefect, finite-size charge corrections, 10 runs: 2 to 3 s each on 4 vCPUs (AMD EPYC), summing to 28 s.", "Its runs, timed or not, include those on the perfect crystal, and any on an element, but not those behind its hull of competing phases."]}}